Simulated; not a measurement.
{"formula": "C7H8N2O2", "space_group": "P-1", "property": "refractive index and optical absorption", "method": {"name": "r²SCAN+rVV10 by independent particles, moved to HSE06's gap, without excitons, local fields, phonons or spin–orbit coupling", "program": "dft", "known_error": "In our tests on three crystals of molecules or rare-gas atoms the refractive index was 6 to 9% too high, partly because their relaxed cells are denser than the measured ones."}, "notes": ["Local fields, which are strong in a molecule or a molecular ion, would lower the index most along its bonds, and can halve the birefringence, though they hardly changed a carbonate's.", "The onsets rest on HSE06's gap, which is too narrow in such crystals, and leave out excitons, which lower a real edge and so take back much of that error, or reverse it. In our two tests, that gap lay 0.3 and 0.4 eV above the measured edge of absorption.", "Coordinates of k are in the reciprocal axes of the conventional cell.", "The remaining notes are on the crystal's structure and ground state.", "In a crystal of molecules, the gap in r²SCAN+rVV10 was typically 35 to 45% narrower than by G₀W₀ in our tests."], "structure": {"cell": {"a": 4.289, "b": 9.057, "c": 10.174, "alpha": 111.86, "beta": 94.7, "gamma": 105.92}, "sites": [["C", "2i", 0.0643, 0.0741, 0.2888], ["C", "2i", 0.0698, 0.7953, 0.6438], ["C", "2i", 0.1834, 0.9754, 0.34], ["C", "2i", 0.1951, 0.8963, 0.1059], ["C", "2i", 0.2654, 0.8596, 0.2209], ["C", "2i", 0.3653, 0.5378, 0.8499], ["C", "2i", 0.4069, 0.5084, 0.6987], ["H", "2i", 0.0875, 0.7659, 0.5311], ["H", "2i", 0.2129, 0.9876, 0.4501], ["H", "2i", 0.1189, 0.5432, 0.864], ["H", "2i", 0.2166, 0.8467, -0.0059], ["H", "2i", 0.3466, 0.5901, 0.5374], ["H", "2i", 0.3668, 0.7638, 0.2234], ["H", "2i", 0.4537, 0.3413, 0.075], ["H", "2i", 0.4081, 0.4367, 0.8736], ["O", "2i", 0.0727, 0.0264, 0.1458], ["O", "2i", 0.4646, 0.5953, 0.3707], ["N", "2i", 0.1676, 0.7182, 0.7143], ["N", "2i", 0.3, 0.6002, 0.6383]], "relaxed_in": "r²SCAN+rVV10", "starting_structure": "a measured one from the Crystallography Open Database"}, "values": {"refractive_index_at_long_wavelengths": 1.81, "electronic_permittivity": 3.37, "refractive_index_at_589_nm": 1.9, "refractive_index_at_589_nm_by_polarisation": {"at 42° from a": 1.49, "at 8° from c": 1.77, "at 27° from b": 2.44}, "birefringence_at_long_wavelengths": 0.737, "birefringence_at_589_nm": 0.942, "abbe_number": 11, "onset_of_direct_absorption_at_1_per_μm_eV": 3.7, "onset_above_band_gap_eV": 0.37, "onset_of_direct_absorption_at_10_per_μm_eV": 3.71, "direct_absorption_at_589_nm_per_μm": 0, "efficiency_of_an_ideal_solar_cell_0.5_μm_thick_by_direct_absorption_percent": 0.5}, "ground_state": {"method": "r²SCAN+rVV10", "program": "dft", "energy_above_hull_meV_per_atom": 284, "magnetic_order": "none"}, "notes_on_the_results": {"notes": ["Every transition is moved up by 0.79 eV, which makes the least direct gap 3.70 eV, as in HSE06. The band gap in HSE06 is 3.33 eV, and without phonons nothing is absorbed between the two.", "The transition across r²SCAN+rVV10's least direct gap, at a point near k = (0.47, 0.1, −0.37), is weak: its Kane energy 2|p|²/m is 0.42 eV, as a mean over polarisations. The first transition at that point whose mean Kane energy is 1 eV or more lies 0.14 eV higher. But absorption is strong just above that gap, so the transition across the least direct gap doesn't describe the edge.", "Some polarisation reaches 1 per μm at 3.70 eV, and each has done so by 4.81 eV. But they don't all reach it at once until 5.13 eV.", "Up to 11 eV, the mean ε₂, smoothed by 0.1 eV, has 6 peaks, of which the lowest in energy and the most prominent are 13 at 3.9 eV, 1.7 at 6.2 eV, 1.4 at 7.6 eV and 1.6 at 9.2 eV.", "The mean indices, the absorption, its onsets and the efficiency are from n and k averaged over the three principal polarisations, whose permittivities are the eigenvalues of the complex tensor. The electronic permittivity is the mean of those eigenvalues in the static limit, and so needn't be the mean index squared.", "At photon energies where a polarisation has a negative ε₁ and an ε₂ under 0.05, it reflects light and hardly absorbs it, so its k counts as zero in the absorption, the onsets and the efficiency.", "The remaining notes are on the crystal's structure and ground state.", "Its volume ends 10% smaller than in the measured structure from which it began. The calculation leaves out thermal and zero-point expansion."]}, "run_times": {"this_property": ["HSE06 single point with band energies (38 atoms, 32 k-points, bands at 4 k-points): 24 s on 16 vCPUs (AMD EPYC).", "r²SCAN+rVV10 single point with independent-particle optics (38 atoms, 60 k-points, 30-point k-mesh for the optics, 146 bands, k·p interpolation between the k-points): 21 s on 16 vCPUs (AMD EPYC).", "r²SCAN+rVV10 single point with independent-particle optics (38 atoms, 60 k-points, 1 k-point for the optics, 53 empty bands): 16 s on 16 vCPUs (AMD EPYC).", "Together these used 16 vCPU-minutes."]}}